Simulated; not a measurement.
{"formula": "CoNi6Rh", "space_group": "P4/mmm", "property": "magnetic ground state among collinear orders", "method": {"name": "r²SCAN", "program": "dft", "known_error": "On metals of V to Ni other than oxides and halides in our tests, it told rightly whether a magnet has a net moment or is an antiferromagnet in 82 of 96, made strong magnets' net moments 14% too large on average, and gave moments to 13 of 22 that have no magnetic order. Its competing phases and elements may have used any of our builds. Put on one zero, their energies agreed within 0.13 meV per atom in nine of ten, but about one magnetic run in fifty ended in another state."}, "notes": ["The moments are spins alone, and a site's is that within a sphere whose radius is about 0.4 of its atom's shortest bond.", "A label such as Ni1 counts that element's sites, in the structure's order.", "Moments that are too large can reverse the polarisation's sign, as they do in iron.", "r²SCAN puts the magnetic metals Cr, Fe and Co too low in energy beside many of their compounds, so one that has been made can seem unstable, most of all where that element is among its competing phases.", "In our tests r²SCAN made most magnetic metals' net moments too large, a few by over half. A weak moment can be several times too large, and even a large one may not be real."], "caution": "Some of these results are doubtful; see the notes after them.", "values": {"magnetic_order": "ferromagnetic", "kind_of_order_is_decided_in_this_method": true, "net_moment_μB_per_formula_unit": 7.43, "magnetisation_T": 0.98, "site_moments_μB": {"Co": 2.04, "Ni1": 0.79, "Ni2": 0.86, "Ni3": 0.88, "Rh": 0.79}, "spin_polarisation_at_fermi_level_percent": -68, "list_of_orders": [{"order": "parallel spins", "energy_meV_per_magnetic_atom": 0}, {"order": "spins opposed in all of the Co–Ni3 pairs at 2.45 Å, all of the Co–Ni1 pairs at 2.52 Å and none of the Ni2–Rh pairs at 2.52 Å (0.5 to 0.9 μB on Ni)", "energy_meV_per_magnetic_atom": 101}, {"order": "spins opposed in half of the Co–Ni3 pairs at 2.45 Å and half of the Co–Ni1 pairs at 2.52 Å (0.2 to 0.5 μB on Ni and no moment on Rh)", "energy_meV_per_magnetic_atom": 115}]}, "structure": {"cell": {"a": 3.564, "c": 6.979}, "sites": [["Co", "1a", 0, 0, 0], ["Ni", "1c", 0.5, 0.5, 0], ["Ni", "1d", 0.5, 0.5, 0.5], ["Ni", "4i", 0, 0.5, 0.2406], ["Rh", "1b", 0, 0, 0.5]], "relaxed_in": "r²SCAN", "starting_structure": "a calculated one from the Alexandria database"}, "ground_state": {"method": "r²SCAN", "program": "dft", "energy_above_hull_meV_per_atom": 18}, "notes_on_the_results": {"notes": ["By their coarse meshes of k-points, the list's energies can be several meV off.", "The polarisation is averaged over about 0.1 eV, and is negative since it favours the minority spin.", "This is the lowest state found from 27 collinear starts. The list's distances and energies, per Co or Ni atom, are from rougher runs with fewer k-points, on the structure relaxed from parallel spins. With the two compared states relaxed and with the full k-points, the best other state lies 97 meV per Co or Ni atom higher. The list leaves out further states, from +119 up.", "The ground state leaves out spin–orbit coupling, which is strong on Rh, and can change or remove the moments, and with them the order and any gap."]}}